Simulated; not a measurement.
{"formula": "Ti6C3P", "space_group": "P2_1/m", "property": "magnetic ground state among collinear orders", "method": {"name": "r²SCAN", "program": "dft", "known_error": "On metals with no moment on V to Ni or in an f shell in our tests, it told rightly whether a magnet has a net moment or is an antiferromagnet in 4 of 7, gave moments to 7 of 18 that have no magnetic order, and made weak magnets' moments several times too large. Its competing phases and elements may have used any of our builds. Put on one zero, their energies agreed within 0.13 meV per atom in nine of ten, but about one magnetic run in fifty ended in another state."}, "notes": ["The moments are spins alone, and a site's is that within a sphere whose radius is about 0.4 of its atom's shortest bond.", "A label such as Ti1 counts that element's sites, in the structure's order."], "caution": "Some of these results are doubtful; see the notes after them.", "values": {"magnetic_order": "antiferromagnetic", "kind_of_order_is_decided_in_this_method": true, "net_moment_μB_per_formula_unit": 0.0, "site_moments_μB": {"Ti1": [0.16, -0.16], "Ti5": [0.2, -0.2]}, "list_of_orders": [{"order": "the ground state's order (spins opposed in half of the Ti1–Ti1 pairs at 2.85 Å)", "energy_meV_per_magnetic_atom": -4.2}, {"order": "no moments", "energy_meV_per_magnetic_atom": 0}]}, "structure": {"cell": {"a": 9.082, "b": 3.185, "c": 9.249, "beta": 111.62}, "sites": [["Ti", "2e", 0.0388, 0.25, 0.3911], ["Ti", "2e", 0.1145, 0.25, 0.9501], ["Ti", "2e", 0.3773, 0.25, 0.5342], ["Ti", "2e", 0.5738, 0.25, 0.9196], ["Ti", "2e", 0.713, 0.25, 0.2492], ["Ti", "2e", 0.7864, 0.25, 0.7415], ["C", "2e", 0.0444, 0.25, 0.1599], ["C", "2e", 0.3369, 0.25, 0.9131], ["C", "2e", 0.8082, 0.25, 0.511], ["P", "2e", 0.4361, 0.25, 0.2875]], "relaxed_in": "r²SCAN", "starting_structure": "a calculated one from the Alexandria database"}, "ground_state": {"method": "r²SCAN", "program": "dft", "energy_above_hull_meV_per_atom": 103}, "notes_on_the_results": {"notes": ["By their coarse meshes of k-points, the list's energies can be several meV off.", "Spins are parallel out to 2.76 Å, and opposed in half of the Ti1–Ti1 pairs at 2.85 Å and in all at 3.19 Å. The spins form alternating (1 1 −2) layers, 2.6 Å apart. Only some starts reach its moments, and DFT often gives such a metal moments that the real one lacks, so this one's may not be real.", "This is the lowest state found from ten collinear starts. The list's distances and energies, per magnetic atom, are from rougher runs with fewer k-points, on the structure relaxed from parallel spins. With the two compared states relaxed and with the full k-points, this state lies 5.7 meV per magnetic atom below the state without moments. The atoms that count as magnetic here are 1/3 of the Ti."]}}